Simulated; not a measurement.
{"property": "adsorption energy", "adsorbate": "Zr(NEtMe)4", "adsorbate_name": "tetrakis(ethylmethylamido)zirconium", "adsorbate_formula": "C12H32N4Zr", "surface": "bare CoSi₂(111), ending in a Si–Co–Si trilayer", "series": ["Adsorption of compounds of Zr on bare CoSi₂(111), ending in a Si–Co–Si trilayer, changing the ligands", "Adsorption of Zr(NEtMe)4 on bare silicides and aluminides, changing the compound"], "definition": "The energy of the slab with one adsorbate, less those of the relaxed clean slab and the free adsorbate, so that a negative one means binding. It has no zero-point, thermal or spin–orbit term.", "method": "Plane-wave PAW DFT, with a dipole correction and Gaussian smearing of 0.2 eV, extrapolated to none. r²SCAN+rVV10 relaxed the slabs at a cutoff of 570 eV with a shifted 3×3 mesh. rev-vdW-DF2 and vdW-DF2 each relaxed the lowest structure and its references again, with no search of its own (so a looser form may be lower in it) and with the slab scaled to its own lattice, at 510 eV (570 for vdW-DF2). The free adsorbate is in a box, at Γ with 0.01 eV of smearing, relaxed from a conformer that the learned potential OrbMol chose. The DFT code's cutoffs are the middle of a smooth edge, and its single points have its search for lower electronic states. The slab's runs have no spin.", "slab": "The slab was cut from the bulk crystal, with 3 Si–Co–Si trilayers. The lowest is held at the bulk's places. Its cell has 54 Si and 27 Co, and one adsorbate on one side, which is 0.91 per nm².", "search": "The learned potential PET-MAD with D3 and another learned potential proposed poses from 240 starts and 48 further moves. DFT took a few steps in 6 trials, and went on to relax 1. The search was for the whole molecule, and didn't look for its reactions, whose products may lie much lower. Starts were put in contact, so a barrier may lie between the gas and a structure here.", "known_errors": "This sort of face wasn't checked against measurements. On others r²SCAN+rVV10 mostly bound small adsorbates too strongly, with mean errors of 23% for atoms, radicals and CO on bare metals, 31% for other molecules there and 41% on bare conducting compounds. Against the RPA on its own structures, on Cu, Ru, Mo and TiN, r²SCAN+rVV10 bound molecules more strongly by 0.42 eV on average (44%, in 38 cases), and atoms and radicals by 0.45 eV (12%, in 17). rev-vdW-DF2 did so by 21% and 13%. In 70 random cases, two searches that were at least as thorough as this one differed by over 0.05 eV in five (by up to 1.2 eV, or about 50%), and in a sixth only one of them found a minimum with the molecule whole. So a lower structure is missed in a few per cent or more. In 25 cases, 1.3 to 2 times the area moved the energy by 0.02 eV on average (1%), and 0.19 at most. On ten metallic faces two more held layers moved CO's and O's energies by 0.06 eV on average (2%), and by 0.13 at most.", "adsorption_energy_eV": {"r²SCAN+rVV10": -3.97, "rev-vdW-DF2": -3.38, "vdW-DF2": -1.33}, "agreement": "The 3 functionals agree on the sign. They span 2.64 eV, or 66% of r²SCAN+rVV10's value.", "log10_of_the_desorption_rate_per_s": {"about": "Only an estimate, which takes the binding energy for the barrier. Its prefactor of 1e16 per second is assumed, and could be off by two or three powers of ten. Each 0.1 eV of error in the energy is about another, and r²SCAN+rVV10 mostly binds too strongly, so the true rate is probably higher, and may lie outside the range. A reaction may come first.", "150 °C": {"r²SCAN+rVV10": -31, "range_over_the_functionals": [-31, 0]}, "300 °C": {"r²SCAN+rVV10": -19, "range_over_the_functionals": [-19, 4]}}, "in_r²SCAN+rVV10": {"geometry": {"about": "A bond here is a distance within 0.4 Å of the sum of two covalent radii, or 0.3 Å with H.", "binding": "3 of its N are each bonded to 1 Si of the surface; its Zr is bonded to 3 Co of the surface.", "bonds_to_the_surface": {"adsorbate N (which had bonds to 2 C and 1 Zr) to surface Si": {"ang": [1.87, 1.87, 1.87], "bond_index_ICOBI": [0.63, 0.63, 0.63]}, "adsorbate Zr (which had bonds to 4 N) to surface Co": {"ang": [3.23, 3.26, 3.28], "bond_index_ICOBI": [0.19, 0.18, 0.17]}}, "height_of_its_lowest_Zr_over_the_outermost_Si_ang": 1.92, "its_most_changed_bonds_free_and_adsorbed_ang": {"Zr–N": [[2.072, 2.336], [2.063, 2.314], [2.076, 2.32], [2.054, 2.121]], "C–N": [[1.45, 1.498], [1.449, 1.496], [1.45, 1.492], [1.45, 1.477]], "C–H": [[1.101, 1.085], [1.104, 1.091], [1.101, 1.088], [1.101, 1.088]]}, "largest_move_in_the_slab_but_for_H_ang": {"Si": 0.19}, "shortest_distance_to_its_periodic_images_ang": 2.34}, "parts_of_the_energy_eV": {"straining_the_slab": 0.3, "straining_the_adsorbate": 3.44, "between_its_periodic_images_without_the_slab": -0.16, "joining_the_two_in_those_shapes": -7.55}, "rVV10's_term_within_the_whole_eV": -1.5, "bader_charges_e": {"net_on_the_adsorbate's_atoms": -0.76, "at_its_closest_bonds_before_and_after": {"adsorbate N (which had bonds to 2 C and 1 Zr)": [-1.26, -1.47], "surface Si": [0.41, 0.89], "adsorbate Zr (which had bonds to 4 N)": [2.37, 2.13], "surface Co": [-1.02, -1.07]}}, "dipole_of_the_free_adsorbate_debye": 0.41, "work_function_clean_and_covered_eV": [5.33, 3.23], "d_band_centre_of_the_clean_site_from_the_fermi_level_eV": {"Co": -1.28}, "structure": {"about": "In Å, from the slab's nearest atom, with z along the outward normal.", "cell_ang": [[11.259, 0.0, 0.0], [-5.629, 9.75, 0.0], [0.0, 0.0, 32.0]], "adsorbate": ["Zr -0.05 2.22 1.81", "C -3.57 5.13 2.91", "C -2.17 4.72 2.50", "N -2.06 3.37 1.88", "C -2.98 2.42 2.53", "H -4.28 5.00 2.09", "H -3.93 4.58 3.78", "H -3.55 6.19 3.18", "H -1.53 4.76 3.38", "H -1.76 5.44 1.78", "H -2.74 1.40 2.23", "H -2.88 2.50 3.62", "H -4.02 2.59 2.23", "C -1.52 1.01 5.72", "C -0.21 1.03 4.94", "N -0.09 2.07 3.93", "C 0.07 3.34 4.62", "H -2.36 0.79 5.07", "H -1.72 1.96 6.23", "H -1.48 0.23 6.49", "H 0.63 1.14 5.65", "H -0.09 0.05 4.48", "H -0.77 3.56 5.30", "H 0.15 4.17 3.94", "H 0.99 3.34 5.24", "C -0.86 -2.18 3.04", "C -1.15 -0.81 2.45", "N 0.03 -0.09 1.86", "C 1.33 -0.52 2.42", "H -0.23 -2.13 3.93", "H -0.38 -2.83 2.31", "H -1.81 -2.63 3.32", "H -1.89 -0.91 1.65", "H -1.61 -0.18 3.21", "H 2.11 0.12 2.03", "H 1.58 -1.54 2.11", "H 1.34 -0.47 3.51", "C 4.21 3.52 3.08", "C 3.02 2.69 2.62", "N 1.94 3.44 1.91", "C 1.82 4.82 2.43", "H 5.02 2.84 3.36", "H 3.98 4.15 3.94", "H 4.59 4.15 2.27", "H 2.57 2.18 3.49", "H 3.37 1.91 1.93", "H 2.57 5.47 1.96", "H 1.96 4.84 3.51", "H 0.85 5.24 2.17"], "nearest_atoms_of_the_slab": ["Si 0.00 0.00 0.00", "Si -1.98 3.35 0.02", "Si 1.93 3.36 0.04", "Si 3.75 0.08 -0.12", "Si 3.74 6.57 -0.23", "Si -3.77 0.07 -0.11", "Si -0.02 6.58 -0.10", "Si 5.62 3.33 -0.23", "Si -3.78 6.58 -0.25", "Co 1.82 1.20 -0.69", "Co -3.78 4.42 -0.86", "Co -1.83 1.18 -0.68", "Co -0.03 4.34 -0.67", "Si -1.90 -0.97 -1.50", "Co 3.74 4.41 -0.83", "Co -3.77 -2.10 -0.74", "Co -0.02 -2.10 -0.86", "Si -1.85 5.48 -1.50", "Si -0.01 2.24 -1.53", "Co -1.89 7.66 -0.74", "Si 3.72 2.22 -1.50", "Si 1.82 5.46 -1.49", "Co 5.62 1.16 -0.73", "Si 1.87 -0.96 -1.50", "Si -3.73 2.21 -1.50"]}}, "as_the_other_functionals_relaxed_it": {"rev-vdW-DF2": {"lattice_longer_by_percent": 0.8, "bond_from_its_N_to_Si_ang": 1.88}, "vdW-DF2": {"lattice_longer_by_percent": 3.1, "bond_from_its_N_to_Si_ang": 1.91}}, "orbital_levels_from_the_vacuum_eV": {"about": "An empty level within 1.2 eV of the vacuum is left out.", "r²SCAN+rVV10": {"free_adsorbate": {"highest_filled": -4.65}}}, "runs_below": "They are those on the slab with its adsorbate, and any that ran out of memory. The references' had like inputs, and are left out with their warnings. The first steps were stopped after six on purpose, which the DFT code can call a failure.", "run_times": ["relaxations with a learned potential, and not DFT (130 atoms): 73 s on one shared H100.", "search for poses with the learned potential PET-MAD-S 1.6.0 and D3 (130 atoms): 2,410 s on 16 vCPUs (AMD EPYC).", "r²SCAN+rVV10 first steps from several poses in the DFT code, 2 runs (130 atoms): 896 to 6,332 s each on 8 vCPUs (AMD EPYC, Intel Xeon).", "r²SCAN+rVV10 relaxation (130 atoms): 365 s on 8 vCPUs (AMD EPYC).", "run in the DFT code that needed more memory, 2 runs: 555 to 946 s each on 8 vCPUs (Intel Xeon).", "r²SCAN+rVV10 single point (130 atoms): 365 s on 16 vCPUs (AMD EPYC).", "rev-vdW-DF2 relaxation (130 atoms): 266 s on 8 vCPUs (AMD EPYC).", "rev-vdW-DF2 single point (130 atoms): 383 s on 8 vCPUs (Intel Xeon).", "vdW-DF2 relaxation (130 atoms): 540 s on 16 vCPUs (Intel Xeon).", "vdW-DF2 single point (130 atoms): 122 s on 8 vCPUs (AMD EPYC)."]}